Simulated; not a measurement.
{"formula": "NdTeO3Br", "space_group": "P4/nmm", "property": "Bader charges", "method": {"name": "r²SCAN+rVV10, with Bader's analysis of the density", "program": "our DFT code", "known_error": "In our tests on ten compounds of lanthanides with 4f in the core, our DFT code's charge on the lanthanide was 0.03 to 0.08 e higher than VASP's, and no other element's differed by more."}, "notes": ["Sites are numbered by element in the order of the structure's list, and are given only where an element's atoms differ by 0.05 e or more.", "A Bader charge is not an oxidation state: in a salt it's usually smaller, and in an alloy it also counts how the atoms share the space.", "Our own script averages the atoms' charges, and gives any maximum of the density on a bond between two like atoms of a non-metal or metalloid to those atoms.", "The values leave out spin–orbit coupling.", "The remaining notes are on the crystal's structure and ground state.", "Nd is calculated as trivalent, with its 4f electrons held in the core, so their moment and levels are left out. Its PAW file is pslibrary's, regenerated with an added f projector that was set by agreement with VASP.", "The ground state's values with spin–orbit coupling are our DFT code's without it, plus the changes that VASP finds in r²SCAN, since our DFT code can't add it with our PAW files that hold 4f electrons in the core."], "caution": "The crystal's structure or ground state is in some doubt; see the notes after the results.", "values": {"mean_charges_e": {"Nd": 2.2, "Te": 2.3, "Br": -0.63, "O": -1.29}, "charges_of_unlike_sites_e": {"Nd1": 2.12, "Nd2": 2.28, "Te1": 2.43, "Te2": 2.17, "Br1": -0.51, "Br2": -0.76, "O1": -1.37, "O2": -1.28, "O3": -1.33, "O4": -1.22}, "mean_basin_volumes_Å3": {"Nd": 16.2, "Te": 16.7, "Br": 31.6, "O": 11.7}}, "structure": {"origin_choice": 2, "cell": {"a": 3.881, "c": 26.481}, "sites": [["Nd", "2c", 0.25, 0.25, 0.0471], ["Nd", "2c", 0.25, 0.25, 0.709], ["Te", "2c", 0.25, 0.25, 0.2056], ["Te", "2c", 0.25, 0.25, 0.3867], ["Br", "2c", 0.25, 0.25, 0.5488], ["Br", "2c", 0.25, 0.25, 0.8916], ["O", "2a", 0.75, 0.25, 0], ["O", "2c", 0.25, 0.25, 0.2803], ["O", "4f", 0.75, 0.25, 0.2239], ["O", "4f", 0.75, 0.25, 0.3518]], "relaxed_in": "r²SCAN+rVV10", "starting_structure": "a calculated one from the Materials Project"}, "ground_state": {"method": "r²SCAN+rVV10", "program": "our DFT code", "energy_above_hull_meV_per_atom": 102, "magnetic_order_without_4f_moments": "none"}, "notes_on_the_results": {"notes": ["The remaining notes are on the crystal's structure and ground state.", "Another structure of this formula, one built by analogy with a form of HoTeClO₃, in space group Pnma, lies 85 meV per atom below the crystal.", "At its size, the gap in r²SCAN+rVV10 is typically 20 to 40% too narrow, by our tests, and can be under half the real one."]}, "run_times": {"this_property": ["Our DFT code, r²SCAN+rVV10 single point with Bader charges (24 atoms, 98 k-points): 18 s on 16 vCPUs (AMD EPYC)."]}}